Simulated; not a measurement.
{"formula": "Sc2PtIn", "space_group": "P4/mmm", "property": "relaxed structure and formation energy", "method": {"name": "r²SCAN", "program": "our DFT code", "known_error": "On alloys and other crystals with few anions or none in our tests, it missed measured formation enthalpies by 0.05 eV per atom and volumes by 1.5% on average. Its competing phases and elements may have used any of our builds. Put on one zero, their energies agreed within 0.13 meV per atom in nine of ten, but about one magnetic run in fifty ended in another state."}, "notes": ["A learned potential took the relaxation's first steps, and DFT finished it. No distortion of lower symmetry was looked for, except any that an order of spins or orbitals brings, so the crystal may be unstable against one.", "The values with spin–orbit coupling rest on a further run, with no atom moved. All the others leave it out. In our tests on six compounds, our DFT code and VASP differed by 0.01 eV per atom on average in the coupling's effect on the formation energy.", "The hull is built from a list of measured and predicted phases of these elements, in the same method. Most of those were relaxed by a learned potential and then loosely by DFT, which in a few left the potential's cell as it was.", "In our tests the cohesive energies of 22 transition metals missed by 0.4 eV per atom on average, and a compound carries its elements' errors in proportion.", "The states at the Fermi level are averaged over about 0.1 eV.", "The formation energy is relative to hcp Sc (ferromagnetic in r²SCAN, unlike the real metal; the moments lower that metal by about 40 meV per Sc atom), fcc Pt and tetragonal In."], "values": {"formation_energy_eV_per_atom": -0.922, "energy_above_hull_meV_per_atom": 52, "cohesive_energy_eV_per_atom": 4.96, "band_gap_eV": 0.0, "states_at_fermi_level_per_eV_per_atom": 0.69, "unenhanced_sommerfeld_coefficient_mJ_per_K2_per_mol_of_atoms": 1.63, "density_g_per_cm3": 8.23, "volume_Å3_per_atom": 20.18, "magnetic_order": "none", "formation_energy_with_spin_orbit_eV_per_atom": -0.91, "band_gap_with_spin_orbit_eV": 0.0, "states_at_fermi_level_with_spin_orbit_per_eV_per_atom": 0.7, "dimensions_of_bonding": 3, "is_polar": false, "nearest_neighbours_Å": {"Sc–Pt": 2.83, "Sc–In": 3.13}, "neighbours": {"Sc": "4 Pt at 2.83 Å, 4 In at 3.13 Å and 5 Sc (1 at 3.18 and 4 at 3.32 Å)", "Pt": "8 Sc at 2.83 Å and 4 Pt at 3.32 Å", "In": "8 Sc at 3.13 Å and 4 In at 3.32 Å"}, "shortest_distances_of_other_pairs_Å": {"Pt–In": 3.66}, "lowest_mixture_of_other_formulas": [{"formula": "Sc11Pt4In9", "space_group": "Cmmm", "share_of_atoms": 0.667, "formation_energy_eV_per_atom": -0.869, "structure_is_from": "Alexandria"}, {"formula": "Sc3Pt2", "space_group": "P-3m1", "share_of_atoms": 0.278, "formation_energy_eV_per_atom": -1.157, "structure_is_from": "OQMD"}, {"formula": "ScPt", "space_group": "Cmcm", "share_of_atoms": 0.056, "formation_energy_eV_per_atom": -1.32, "structure_is_from": "OQMD"}], "energy_above_that_mixture_meV_per_atom": 52}, "structure": {"cell": {"a": 3.32, "c": 7.32}, "sites": [["Sc", "2g", 0, 0, 0.2171], ["Pt", "1c", 0.5, 0.5, 0], ["In", "1d", 0.5, 0.5, 0.5]], "relaxed_in": "r²SCAN", "before_relaxation": {"source": "a calculated one from the Alexandria database", "space_group": "P4/mmm", "cell": {"a": 3.302, "c": 7.453}, "sites": [["Sc", "2g", 0, 0, 0.2195], ["Pt", "1c", 0.5, 0.5, 0], ["In", "1d", 0.5, 0.5, 0.5]]}}, "notes_on_the_results": {"notes": ["The ScPt in the mixture lies 15 meV per atom below a measured form, which is in space group Pm-3m (COD 1523662).", "Another structure of this formula, one built by analogy in space group Fm-3m, lies 72 meV per atom above the crystal.", "No lower state came from starting with parallel or opposed spins."]}, "run_times": {"relaxation_and_ground_state": ["The learned potential PET-MAD, first guess at the structure, which DFT may not use (4 atoms): 12 s on 4 vCPUs (AMD EPYC).", "Our DFT code, r²SCAN single point, 11 runs: from 6 s (4 atoms, 100 k-points, spin-polarised) to 19 s (8 atoms, 256 k-points, spin-polarised, light settings) on 4 vCPUs (AMD EPYC), summing to 1.9 min.", "Our DFT code, r²SCAN relaxation (4 atoms, 486 k-points, 9 steps): 13 s on 4 vCPUs (AMD EPYC).", "Our DFT code, r²SCAN relaxation (4 atoms, 2,700 k-points, 6 steps): 8 s on 16 vCPUs (AMD EPYC).", "Our DFT code, r²SCAN single point with band energies (4 atoms, 576 k-points, bands at 234 k-points): 12 s on 4 vCPUs (AMD EPYC).", "Our DFT code, r²SCAN single point with density of states (4 atoms, 1,728 k-points): 13 s on 4 vCPUs (AMD EPYC).", "Our DFT code, r²SCAN+SOC single point with density of states (4 atoms, 1,728 k-points): 8 s on 16 vCPUs (AMD EPYC).", "Together these used 15 vCPU-minutes."]}}